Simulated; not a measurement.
{"formula": "RbKNaBP2", "space_group": "C2/m", "property": "relaxed structure and formation energy", "method": {"name": "r²SCAN+rVV10", "program": "dft"}, "notes": ["A learned potential took the relaxation's first steps, and DFT finished it. No distortion of lower symmetry was looked for, except any that an order of spins or orbitals brings, so the crystal may be unstable against one.", "The hull is built from a list of measured and predicted phases of these elements, in the same method. Most of those were relaxed by a learned potential and then loosely by DFT, which in a few left the potential's cell as it was.", "A label such as B1 counts that element's sites, in the structure's order.", "Our list of phases has no other structure of this formula, so none was compared.", "The gap in r²SCAN+rVV10 is typically 20 to 30% too narrow, by our tests."], "values": {"formation_energy_eV_per_atom": -0.531, "energy_above_hull_meV_per_atom": 0, "cohesive_energy_eV_per_atom": 3.24, "band_gap_eV": 2.16, "gap_is_direct": false, "least_direct_gap_eV": 2.34, "density_g_per_cm3": 2.22, "volume_Å3_per_atom": 27.45, "magnetic_order": "none", "dimensions_of_bonding": 3, "is_polar": false, "nearest_neighbours_Å": {"B–P": 1.77, "Na–P": 2.88, "K–B": 3.15, "Rb–B": 3.32}, "neighbours": {"Rb": "2 B at 3.32 Å, 7 P at 3.45 to 3.84 Å, 4 Na (2 at 3.54, 1 at 3.77 and 1 at 3.81 Å) and 2 K at 4.17 Å", "K": "2 B at 3.15 Å, 6 P at 3.34 to 3.80 Å, 1 K at 3.69 Å, 2 Na at 4.11 Å and 2 Rb at 4.17 Å", "Na": "4 P (1 at 2.88, 2 at 2.90 and 1 at 2.96 Å), 4 Rb (2 at 3.54, 1 at 3.77 and 1 at 3.81 Å) and 2 Na at 3.81 Å [NaP₄ tetrahedron, angles 99 to 123°]", "B1": "2 P at 1.77 Å (180° apart) and 4 K at 3.15 Å", "B2": "2 P at 1.77 Å (180° apart) and 4 Rb at 3.32 Å", "P1": "1 B at 1.77 Å, 1 Na at 2.88 Å, 3 K (1 at 3.39 and 2 at 3.41 Å) and 2 Rb at 3.45 Å", "P2": "1 B at 1.77 Å, 3 Na (2 at 2.90 and 1 at 2.96 Å), 1 K at 3.34 Å and 5 Rb (2 at 3.69, 1 at 3.83 and 2 at 3.84 Å)"}, "lowest_mixture_of_other_formulas": [{"formula": "K2NaBP2", "space_group": "C2/m", "share_of_atoms": 0.5, "formation_energy_eV_per_atom": -0.527, "structure_is_from": "the Materials Project"}, {"formula": "Rb2NaBP2", "space_group": "C2/m", "share_of_atoms": 0.5, "formation_energy_eV_per_atom": -0.528, "structure_is_from": "OQMD"}], "energy_above_that_mixture_meV_per_atom": -3}, "structure": {"cell": {"a": 12.359, "b": 5.107, "c": 11.947, "beta": 119.1}, "sites": [["Rb", "4i", 0.1635, 0, 0.6818], ["K", "4i", 0.4167, 0, 0.0927], ["Na", "4i", 0.1649, 0, 0.3671], ["B", "2a", 0, 0, 0], ["B", "2d", 0, 0.5, 0.5], ["P", "4i", 0.1571, 0, 0.1218], ["P", "4i", 0.4185, 0, 0.5877]], "relaxed_in": "r²SCAN+rVV10", "before_relaxation": {"source": "a calculated one from the Open Quantum Materials Database", "space_group": "C2/m", "cell": {"a": 12.635, "b": 5.131, "c": 12.158, "beta": 119.94}, "sites": [["Rb", "4i", 0.1632, 0, 0.6803], ["K", "4i", 0.4145, 0, 0.0911], ["Na", "4i", 0.164, 0, 0.367], ["B", "2a", 0, 0, 0], ["B", "2d", 0, 0.5, 0.5], ["P", "4i", 0.1558, 0, 0.1228], ["P", "4i", 0.4216, 0, 0.5875]]}}, "notes_on_the_results": {"notes": ["Through its 4 P, Na shares edges with 2 Na, and corners with 2 Na (Na–P–Na 123°). That count leaves out Rb, K and B.", "The formation energy is relative to bcc Rb, bcc K, bcc Na, α-rhombohedral B and black P (measured enthalpies usually start from red P or else from white P, which lies higher).", "No moments survive from a start with parallel spins.", "The band gap is indirect, from the zone-boundary point k = (1, 0, 0) to the zone-boundary point k = (0.5, 0.5, 0). The least direct gap lies at a point near k = (0.63, 0, −0.73). Here k is in the reciprocal axes of the conventional cell."], "on_the_method": {"known_error": "On compounds with a large volume per atom in our tests, it missed measured formation enthalpies by 0.06 eV per atom and volumes by 1.7% on average. Its competing phases and elements may have used any of our builds. Put on one zero, their energies agreed within 0.13 meV per atom in nine of ten, but about one magnetic run in fifty ended in another state."}}, "run_times": {"relaxation_and_ground_state": ["The learned potential PET-MAD, first guess at the structure, which DFT may not use (12 atoms): 10 s on 4 vCPUs (Intel Xeon).", "r²SCAN+rVV10 single point (12 atoms, 30 k-points, spin-polarised): 7 s on 4 vCPUs (AMD EPYC).", "r²SCAN+rVV10 single point (12 atoms, 144 k-points): 9 s on 16 vCPUs (Intel Xeon).", "r²SCAN+rVV10 relaxation (12 atoms, 30 k-points, 5 steps): 7 s on 16 vCPUs (AMD EPYC).", "r²SCAN+rVV10 single point with band energies, 2 runs (12 atoms, 30 k-points): 7 s (bands at 52 k-points) and 7 s (bands at 35 k-points) on 16 vCPUs.", "r²SCAN+rVV10 single point with band energies (12 atoms, 30 k-points, bands at 10 k-points): 8 s on 4 vCPUs (AMD EPYC).", "Together these used 9.7 vCPU-minutes."]}}